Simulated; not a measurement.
{"guest": "Al", "face": "δ-Ni₂Si(100)", "about": "Al in place of Si, from the face inwards. That bears on whether it gathers at the face of a growing film of Ni2Si, or is buried in it. The face was cut from the crystal with a = 5.02, b = 3.71, c = 7.04 Å, with Ni outermost.", "method": "Plane-wave PAW DFT in VASP 6.6.1, with its usual datasets at 450 eV. rev-vdW-DF2 made the structures, from the proposals of the learned potential PET-MAD. RPBE, BEEF-vdW and r²SCAN+rVV10 are single points on those, with all lengths scaled to each one's own lattice. The face is an ideal one, in a small cell with no other defect, and energies are electronic unless they say otherwise. The slab is Ni40Si20, 11.9 Å thick with its lowest 24 atoms held, in a cell of 0.52 nm² by 25.6 Å. Its k-mesh is 3×3 for structures and 4×5 shifted for energies, which are extrapolated from a Gaussian smearing of 0.2 eV, and have a dipole correction. The slab's runs have no spin, and each state was tested for a magnet from one start in rev-vdW-DF2. As the clean slab relaxed, an atom moved by 0.44 Å from the ideal cut. Against rev-vdW-DF2's, lengths are +1.2% in RPBE, +0.7% in BEEF-vdW, -0.9% in r²SCAN+rVV10. The guest is counted from solid Al, and the atom that it replaces from solid Si, which needn't be in equilibrium with this compound.", "search": "One Si atom was replaced in each of 3 of its planes. At each site, PET-MAD relaxed 32 starts up to 1.5 Å off the site, and DFT the lowest one or two that stayed within 2.4 Å of it and left the other atoms on theirs. Any structure in which whole planes of the film had slid was set aside, even if lower, since these values are for the unfaulted film. The guest may be lower between the atoms, on top of the face, or where a neighbour has filled the site, none of which is sought here, and nor is any barrier.", "known_errors": ["Our check against measurements, mostly quoted ones, had only lone atoms in pure metals, with no halogen and only two on a lattice site. It added the interstitials' zero-point energies. For the deepest H's energy against the enthalpy of solution in the bulk, in 14 cases (H), rev-vdW-DF2 was off by a mean 0.11 eV (24% of their mean size), and by 21% in the changes between them, which met our mark. The first figure is 42% in RPBE, 52% in BEEF-vdW and 23% in r²SCAN+rVV10. For the face's state against the deepest, beside the enthalpy of segregation, in 15 cases (C, S, Si and H), rev-vdW-DF2 was off by a mean 0.29 eV (23% of their mean size), and by 56% in the changes between them, which missed our mark. The first figure is 25% in RPBE, 25% in BEEF-vdW and 30% in r²SCAN+rVV10. Those on a lattice site were off by 0.70 eV (50%) and 0.75 eV (79%), against measurements that we had marked beforehand as weak.", "In random samples, the differences between a case's states and tops moved by a mean 0.01 eV (1% of their mean size) and at most 0.10 eV, in 174 cases, with two more k-points each way in rev-vdW-DF2. Lone atoms' formation energies then moved by a mean 0.01 eV (1% of their mean size) and at most 0.14 eV, in 171 cases. The Bader charges' grid wasn't tested.", "Our DFT code, a second code with its own datasets, differed on the energies between states and tops by a mean 0.02 eV (1% of their mean size) and at most 0.14 eV, in 122 cases, and in r²SCAN+rVV10 by a mean 0.02 eV (1% of their mean size) and at most 0.15 eV, in 122 cases. It didn't repeat the formation energies.", "On lattice sites, a larger slab moved those differences in rev-vdW-DF2 by a mean 0.11 eV (13% of their mean size) and at most 0.53 eV, in 18 cases, and the formation energies by a mean 0.09 eV (5% of their mean size) and at most 0.59 eV, in 20 cases.", "Between the atoms, a larger slab moved those differences in rev-vdW-DF2 by a mean 0.08 eV (4% of their mean size) and at most 0.37 eV, in 9 cases, and the formation energies by a mean 0.05 eV (4% of their mean size) and at most 0.20 eV, in 9 cases.", "With three times the starts, on the same potential, 1 of 119 states and 1 of 15 tops were new or over 0.05 eV lower."], "sites": [{"site_under_the_outermost_atoms_Å": 0.6, "the_guest_lies": "in the site", "formation_energy_eV": {"rev-vdW-DF2": 0.33, "RPBE": 0.34, "BEEF-vdW": 0.29, "r²SCAN+rVV10": 0.48, "range": "0.19 eV, 53% of their mean size", "signs": "agree"}, "energy_over_that_at_3.5_Å_eV": {"rev-vdW-DF2": 0.21, "RPBE": 0.22, "BEEF-vdW": 0.21, "r²SCAN+rVV10": 0.29, "range": "0.08 eV, 34% of their mean size", "signs": "agree"}, "in_rev-vdW-DF2": {"move_off_the_site_Å": 0.13, "height_over_the_clean_face's_outermost_atoms_Å": -0.7, "nearest_neighbours_Å": {"Ni": [2.34, 2.34, 2.41, 2.42, 2.42, 2.54, 2.62, 2.62]}, "bader_charge_e": 1.64, "largest_move_of_a_film_atom_Å": 0.15, "it_and_its_neighbours_Å": "Al 0.00 0.00 -0.70; Ni 2.02 -1.19 -0.69; Ni 0.15 2.34 -0.69; Ni -2.06 -1.09 -1.31; Ni -0.34 -2.28 0.01; Ni -2.08 1.01 0.01; Ni 2.02 1.07 -1.82; Ni 0.29 -2.01 -2.36; Ni -1.50 1.38 -2.36"}}, {"site_under_the_outermost_atoms_Å": 3.1, "the_guest_lies": "in the site", "formation_energy_eV": {"rev-vdW-DF2": 0.21, "RPBE": 0.19, "BEEF-vdW": 0.15, "r²SCAN+rVV10": 0.29, "range": "0.14 eV, 67% of their mean size", "signs": "agree"}, "energy_over_that_at_3.5_Å_eV": {"rev-vdW-DF2": 0.09, "RPBE": 0.08, "BEEF-vdW": 0.07, "r²SCAN+rVV10": 0.1, "range": "0.03 eV, of values near zero", "signs": "agree"}, "in_rev-vdW-DF2": {"move_off_the_site_Å": 0.03, "height_over_the_clean_face's_outermost_atoms_Å": -3.09, "nearest_neighbours_Å": {"Ni": [2.36, 2.36, 2.36, 2.4, 2.41, 2.41, 2.41, 2.5, 2.61, 2.61]}, "bader_charge_e": 1.82, "largest_move_of_a_film_atom_Å": 0.09, "it_and_its_neighbours_Å": "Al 0.00 0.00 -3.09; Ni 2.08 1.10 -3.00; Ni -1.96 1.11 -3.80; Ni -0.19 -2.24 -3.80; Ni -2.02 -1.07 -2.36; Ni 1.52 -1.34 -1.80; Ni -0.25 2.01 -1.80; Ni -0.30 -0.16 -5.48; Ni -0.34 -0.18 -0.63; Ni 0.27 2.25 -4.39; Ni 2.01 -1.05 -4.39"}}, {"site_under_the_outermost_atoms_Å": 3.5, "the_guest_lies": "in the site", "formation_energy_eV": {"rev-vdW-DF2": 0.12, "RPBE": 0.12, "BEEF-vdW": 0.08, "r²SCAN+rVV10": 0.19, "range": "0.11 eV, 86% of their mean size", "signs": "agree"}, "in_rev-vdW-DF2": {"move_off_the_site_Å": 0.1, "height_over_the_clean_face's_outermost_atoms_Å": -3.61, "nearest_neighbours_Å": {"Ni": [2.35, 2.35, 2.38, 2.38, 2.4, 2.4, 2.44, 2.57, 2.57, 2.68]}, "bader_charge_e": 1.83, "largest_move_of_a_film_atom_Å": 0.13, "it_and_its_neighbours_Å": "Al 0.00 0.00 -3.61; Ni 2.08 1.10 -3.75; Ni -0.40 -0.21 -1.30; Ni -2.02 1.07 -2.96; Ni -0.25 -2.27 -2.96; Ni -0.31 2.02 -4.86; Ni 1.49 -1.40 -4.86; Ni -2.05 -1.08 -4.40; Ni 0.21 2.24 -2.37; Ni 1.97 -1.09 -2.37; Ni -0.31 -0.17 -6.27"}}], "doubts": ["Some of these results are doubtful; see the notes after them."], "notes_on_the_results": {"doubts": ["The clean slab may be a magnet, as its test with spin gave no usable energy."]}, "run_times": ["rev-vdW-DF2 single points on a crystal at several volumes in VASP, 3 runs (1 to 12 atoms): 364 to 1,033 s each on 16 vCPUs (AMD EPYC).", "RPBE single points on a crystal at several volumes in VASP, 3 runs (1 to 12 atoms): 19 to 621 s each on 16 vCPUs (AMD EPYC).", "BEEF-vdW single points on a crystal at several volumes in VASP, 3 runs (1 to 12 atoms): 347 to 1,097 s each on 16 vCPUs (AMD EPYC).", "r²SCAN+rVV10 single points on a crystal at several volumes in VASP, 3 runs (1 to 12 atoms): 100 to 1,146 s each on 16 vCPUs (AMD EPYC).", "a search with the learned potential PET-MAD, 4 runs (60 atoms): 38 to 59 s each on 16 vCPUs (AMD EPYC, Intel Xeon).", "rev-vdW-DF2 relaxation of a slab in VASP, with the learned potential PET-MAD choosing the steps, 5 runs (60 atoms): 646 to 1,276 s each on 16 vCPUs (AMD EPYC).", "rev-vdW-DF2 single point on a slab in VASP, with Bader's charges by critic2, 4 runs (60 atoms): 459 to 653 s each on 16 vCPUs (AMD EPYC).", "RPBE, BEEF-vdW and r²SCAN+rVV10 single points on a slab in VASP, 4 runs (60 atoms): 2,078 to 3,356 s each on 16 vCPUs (AMD EPYC, Intel Xeon).", "rev-vdW-DF2 test for spin in VASP, 4 runs (60 atoms): 5,848 to 10,965 s each on 16 vCPUs (AMD EPYC)."]}